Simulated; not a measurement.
{"title": "Selective deposition: MoCl₅ [molybdenum pentachloride] on a layer of the inhibitor aniline on bare Ru(10-10)", "layer": {"each_molecule_binds_by": "aniline → C₆H₆N* + ½ H₂", "molecules_in_the_full_cell": 3, "molecules_per_nm2": 3.3, "note": "The layer is taken as given here, whether or not it would form and last at a process's temperature."}, "notation": "A star marks what is bound to the surface, and an inhibitor's group is written as its formula in square brackets.", "series": [{"series": "Selective deposition: MoCl₅ [molybdenum pentachloride] on a layer of aniline on each surface", "what_changes": "the surface"}, {"series": "Selective deposition: each precursor on a layer of aniline on bare Ru(10-10)", "what_changes": "the precursor"}, {"series": "Selective deposition: MoCl₅ [molybdenum pentachloride] on a layer of each inhibitor on bare Ru(10-10)", "what_changes": "the inhibitor"}], "method": {"slab": "The slab was cut from the bulk crystal, with 8 atomic layers. The lowest 4 are held at the bulk's places. Learned potentials proposed the layer's packing. For this record DFT relaxed all but the 32 held atoms of the slab's 103 (Ru₆₄C₁₈H₁₈N₃), in a periodic cell of 10.79 by 10.07 Å at 122° (0.92 nm²) that is 27.5 Å high. Those atoms and that height are the full layer's.", "dft": "Plane-wave PAW DFT, with a cutoff of 510 eV (around which the plane waves fade out), a 3×3 mesh of k-points centred on Γ, Gaussian smearing of 0.2 eV and a dipole correction. Each gas is one molecule in a box, at the same cutoff. Structures were converged on r²SCAN+rVV10's own forces, to 0.05 eV/Å, or at worst 0.1, unless a doubt says otherwise, by our optimiser, in which a learned potential only chooses the next point. Each energy is then a single point with a search for lower electronic states, magnetic ones included. The values in optB88-vdW and rev-vdW-DF2 are such single points on r²SCAN+rVV10's structures, and not those methods' own minima or saddles.", "search": "The structures were proposed by the potential PET-MAD (PET-MAD-S 1.6, learned from r²SCAN without spin), with D3(BJ) added. For binding, the whole precursor was dropped on the layer from up to 32 starts, and the lowest were briefly annealed with the layer. A reaction's own start counts as bound too, unless the potential's way in to it has a hump that would hinder it. A lower start behind such a hump is noted, or listed as a reaction if it binds by over 1.8 eV. Each search's energies count from the lowest, in DFT, of a few forms of the layer alone, among them any lower one that it had itself made. These reactions were searched, unless a note says otherwise: the sort that is fastest on the clean face and up to two others, at the roomiest places that the layer leaves, and the likeliest of a few sorts of attack on the inhibitor. For each, the precursor was lowered into the layer from up to 32 starts, held with its bonds half made, and annealed. The lowest structures were climbed to saddles, or scanned along those bonds. Where the top was low, the precursor was also drawn back out by stages, to look for a higher point on its way in. DFT then converged the best path's top and its products, but didn't follow the path between them. A saddle has a negative curvature in DFT along the reacting bonds, and may have soft unstable motions besides. Where none was reached, the top is a structure that springs held, without the springs' energy, which can lie above or below the true saddle. Where the way in has a top too, the values are for the one whose free energy at 500 K is estimated to be higher, and each rate takes whichever is higher by its own method and temperature. A second learned potential also annealed some of the best structures, and its structure is used where DFT found that clearly lower. A lower pose or path, or another reaction altogether, may exist.", "states": "All of these are r²SCAN+rVV10's, unless a key names another method. An atom's number is its place in the cell, and a bonded neighbour is any atom within about 1.3 times the sum of the covalent radii, which at a saddle can be a mere contact. Energies count from the surface before the step, with any arriving gas far away. Atoms' moments are Hirshfeld's. The dipole is the whole cell's, and is positive where its positive end is on top. The room above a site is the mean distance to the inhibitors' nearest heavy atom from points 1.5, 3 and 4.5 Å above it, each counted up to 6 Å. Positions are those of the precursor and the atoms that hold it, with the vacuum along +z.", "rates": "Rates are by transition-state theory, from each named method's energies on r²SCAN+rVV10's structures, with a value for each temperature. The spread is the range of the methods' logarithms. rev-vdW-DF2 and optB88-vdW are close kin, so their agreement shows little. Gases are ideal, with their translation, rigid rotation, symmetry number and spin. Vibrations from the clean face are r²SCAN+rVV10's harmonic ones for the same sort of state without the inhibitor, so they leave out any entropy that crowding takes. Estimated vibrations come from a rule of ours, which turns a gas's rigid motions into soft vibrations and is fitted to calculated ones, so their prefactors are only typical ones. On 919 calculated states, most of them outside that fit, it misses the free energy's thermal part by 12% on average (about 13-fold in a rate at 280 °C), and by far more with bulky ligands, so it's shifted to match a like calculated state where there is one. Every site is taken to cover 0.2 nm², to match the calculated one, to ignore its neighbours and to trap each molecule that strikes it while it's empty. Desorption follows from that by detailed balance. “At once” marks a constant over kT/h, about 10¹³ s⁻¹, where this theory fails and no spread is given. A reaction's rate is how fast an unreacted site is converted for good, if that were its only reaction. A product can fall back until its by-product leaves, or until a further step uses it up, which is assumed to take a second. Only the time that a site spends unreacted is counted, so a rate can exceed that step's. The rate includes the wait for a molecule, so it can't exceed the collisions, and methods that all reach that limit may still differ on the barrier. Tunnelling, other conformers and a weakly bound molecule's free gliding are left out, so the spread isn't the whole error. These are single steps on an ideal face, and not rates of growth."}, "known_errors": ["This method's transition states missed our check against measurements: r²SCAN+rVV10 put 18 of 19, mostly of small molecules on silicon and metals, lower against the gas than experiments do, and was off by 0.38 eV on average (76% of their mean size, or 3.7 decades in a rate at 250 °C), and rev-vdW-DF2 by 0.30 eV (59%). A second check judged r²SCAN+rVV10's mean errors by pass marks that we fixed beforehand. Its measurements are mostly of small molecules, and its desorptions mostly of weakly bound ones, near 200 K. The 55 free-energy barriers to desorption from metals were 22% off, mostly too high, which passes, but is no better than guessing one value for all (rev-vdW-DF2 was 30% off, mostly too low, and misses). Without Au and Ag r²SCAN+rVV10's error is 32%, which would miss. The 31 on bare oxides and graphite were 18% off, which passes (rev-vdW-DF2 was 29% off, and misses). The 20 prefactors of desorption were 1.5 decades off, mostly too high, which only just passes, but is no better than guessing one value for all. The 16 free-energy barriers to a first reaction on metals were 26% off, mostly too low, which misses (rev-vdW-DF2 was 26% off, mostly too low, and misses). The 14 free-energy barriers to a layer's decomposition on metals were 51% off, mostly too high, which misses, and is no better than guessing one value for all (rev-vdW-DF2 was 50% off, and misses). The worst was four times too high, in a perfect layer that left its fragments no free site, and 3 more layers gave no value. The 10 chances that a precursor reacts at a collision were 4.2 decades off, too high in 8, which misses, and is no better than guessing one value for all (rev-vdW-DF2 was 4.0 decades off, too high in 8, and misses). About half of those references are our estimates from the dose that saturates a face, whereas the calculation is for its best site. The 12 chances that H₂ or CH₄ reacts at a collision with a metal were 1.6 decades off, too high in 12, which passes (rev-vdW-DF2 was 1.0 decades off, too high in 10, and passes). The 43 full layers' densities were 27% off, which misses. On metals the outcome was right for 42 of 43 molecules that react on heating, and 18 of 27 that leave whole, which misses. Another 5 of its slowest cases hadn't ended. No rate was checked for a precursor of Mo, Ru or Hf, on a native oxide, or for any precursor on a layer.", "The layer is one packing in a small periodic cell, on an ideal slab, and a missing molecule repeats in every cell. A real layer has a range of gaps, and boundaries and dirt, and can spread aside to make room. A co-reactant can also change it, as by hydrolysing a silane's remaining ligands. So these numbers don't say whether a real film grows. No barrier in a layer has been checked against a measurement.", "Forty cases on layers were searched again, from another seed and with twice the effort. In r²SCAN+rVV10, 76 bound states moved by 0.06 eV on average (5% of the binding), and three were lower by 0.2 to 0.9 eV. 126 reactions' tops moved by 0.15 eV (13% of their mean distance from the gas's level): 12 were lower by 0.2 to 1.3 eV, and 14 higher by 0.2 to 1.0. So the fastest rate at 250 °C moved over a hundredfold on 17 of 75 faces. Both searches share their potentials and their rules for sites, and can miss the same path.", "Outside the rates, energies are electronic ones, extrapolated to no smearing, with no zero-point, thermal or entropy terms and no spin–orbit coupling. They hold for this slab and coverage, and the slab's size wasn't varied for this case.", "These are calculated steps on ideal slabs, and no forecast of whether or where a film grows, even where the methods agree. A rule that we built on such steps called 22 of 50 published cases of selective deposition rightly (44%), where always saying “no selectivity” gets 25."], "doubts": ["Some of these results are doubtful; see the notes after them."], "on_the_full_layer": {"the_layer_alone": {"room_above_the_roomiest_site_Å": 2.2, "moments_muB": {"cell": -0.03}, "work_function_eV": 3.46, "cell's_moment_by_method_muB": {"r²SCAN+rVV10": 0.0, "rev-vdW-DF2": 0.0, "optB88-vdW": 0.0}, "dipole_e_Å": 0.72}, "binding": {"doubts": ["Some of these results are doubtful; see the notes after them."], "value": {"quantity": "adsorption energy of the whole precursor, which is negative where it binds", "eV": {"r²SCAN+rVV10": -2.1, "optB88-vdW": -1.84, "rev-vdW-DF2": -1.67}, "agreement": "The slab's 3 methods with dispersion agree on the sign, and span 0.43 eV, or 20% of r²SCAN+rVV10's value."}, "held_by": "the charge that it has traded with the surface, with hydrogen bonding of its Cl to an inhibitor's H", "shortest_distances_Å": {"its Cl to an inhibitor's H": 2.59}, "height_of_its_Mo_above_the_undisturbed_layer's_highest_heavy_atom_Å": 0.7, "bader_charge_of_the_bound_molecule_e": -0.84, "notes": ["In optB88-vdW the atoms' moments differ much from r²SCAN+rVV10's in the bound precursor and the layer alone.", "In rev-vdW-DF2 the atoms' moments differ much from r²SCAN+rVV10's in the bound precursor and the layer alone."], "notes_on_the_results": {"doubts": ["The bound precursor is partly or wholly an ion, with no bond to the face or the layer. Such ions repel, so this binding holds only for about one to a cell, and doesn't show that they would fill the sites. No hybrid checked that transfer of charge, which semilocal functionals tend to overstate."]}}, "reactions": [{"sort": "scission of its Mo–Cl bond", "equation": "MoCl₅ → MoCl₄* + Cl*", "outcome": "DFT converged a saddle.", "doubts": ["Some of these results are doubtful; see the notes after them."], "values": [{"quantity": "energy of the saddle, from the layer and the gas apart", "eV": {"r²SCAN+rVV10": -1.18, "optB88-vdW": -0.85, "rev-vdW-DF2": -0.63}, "agreement": "The slab's 3 methods with dispersion agree on the sign, and span 0.55 eV, or 47% of r²SCAN+rVV10's value."}, {"quantity": "barrier, from the bound precursor to the saddle", "eV": {"r²SCAN+rVV10": 0.92, "optB88-vdW": 1.0, "rev-vdW-DF2": 1.03}, "agreement": "The slab's 3 methods with dispersion span 0.11 eV, or 12% of r²SCAN+rVV10's value."}, {"quantity": "that top less the same reaction's on the clean face, each from its own reactants apart, in its own cell and at its own best site, which needn't be the same one", "eV": {"r²SCAN+rVV10": 5.96, "optB88-vdW": 5.73, "rev-vdW-DF2": 6.11}, "agreement": "The slab's 3 methods with dispersion agree on the sign, and span 0.38 eV, or 6% of r²SCAN+rVV10's value."}, {"quantity": "reaction energy with all the products on the surface, from the layer and the gas apart", "eV": {"r²SCAN+rVV10": -1.84, "optB88-vdW": -1.6, "rev-vdW-DF2": -1.38}, "agreement": "The slab's 3 methods with dispersion agree on the sign, and span 0.46 eV, or 25% of r²SCAN+rVV10's value."}], "notes": ["optB88-vdW's values are less sure, since the program warned of the products on the surface (unconfirmed state).", "In optB88-vdW the atoms' moments differ much from r²SCAN+rVV10's in the reaction's top, the products on the surface and the layer alone.", "rev-vdW-DF2's values are less sure, since the program warned of the products on the surface (unconfirmed state).", "In rev-vdW-DF2 the atoms' moments differ much from r²SCAN+rVV10's in the reaction's top, the products on the surface and the layer alone."], "states": [{"state": "the reaction's top", "energy_eV": -1.18, "lengths_Å": {"Mo104–Cl105": 2.97, "Mo104–Ru63": 3.91, "Cl105–Ru63": 2.68}, "height_of_its_Mo_above_the_undisturbed_layer's_highest_heavy_atom_Å": -0.8, "bonded_neighbours_Å": {"Ru63": "N65 2.13, 8 Ru at 2.63 to 2.82, Cl105 2.68", "Mo104": "N65 2.17, Cl108 2.27, Cl109 2.28, Cl107 2.38, Cl106 2.39, Cl105 2.97", "Cl105": "Ru61 2.42, Ru63 2.68, Mo104 2.97"}, "bader_charges_e": {"Ru63": 0.27, "Mo104": 1.87, "Cl105": -0.54}, "moments_muB": {"cell": 1.61, "Ru63": 0.06, "Mo104": 1.66, "Cl105": -0.01}, "work_function_eV": 5.25, "dipole_e_Å": -0.19}, {"state": "the products on the surface", "energy_eV": -1.84, "lengths_Å": {"Mo104–Cl105": 4.38, "Mo104–Ru63": 5.21, "Cl105–Ru63": 5.74}, "height_of_its_Mo_above_the_undisturbed_layer's_highest_heavy_atom_Å": -0.5, "bonded_neighbours_Å": {"Ru63": "N65 2.08, C84 2.22, C83 2.40, 8 Ru at 2.59 to 2.78", "Mo104": "N78 2.07, Cl109 2.27, Cl108 2.28, Cl106 2.39, Cl107 2.41", "Cl105": "Ru51 2.38, Ru59 2.47, Ru58 2.59, Ru53 2.70"}, "bader_charges_e": {"Ru63": 0.29, "Mo104": 1.89, "Cl105": -0.47}, "moments_muB": {"cell": 2.15, "Ru63": 0.02, "Mo104": 1.62, "Cl105": 0.0}, "work_function_eV": 5.37, "dipole_e_Å": -0.25}], "notes_on_the_results": {"doubts": ["Its product is a lower form that another search met, perhaps at another place, and no path to that form was searched.", "The search moved inhibitors by up to 1.7 Å across the face, and the energies include that. No barrier to those moves was calculated, so the layer may block more than this shows.", "The program warned of the electronic state or energy of the reaction's top (unconfirmed state)."]}}, {"sort": "an attack at the N that anchors the inhibitor, with a ligand going to the face's Ru", "equation": "[C₆H₆N]* + MoCl₅ → Cl* + [C₆H₆N]MoCl₄*", "outcome": "DFT converged a saddle, which in the learned potential leads from the whole precursor to the products. On the way in between the inhibitors, the potential found no hump that lay above both its own top of the reaction and a level 1.1 eV under the gas.", "doubts": ["Some of these results are doubtful; see the notes after them."], "values": [{"quantity": "energy of the saddle, from the layer and the gas apart", "eV": {"r²SCAN+rVV10": -1.42, "optB88-vdW": -1.22, "rev-vdW-DF2": -0.95}, "agreement": "The slab's 3 methods with dispersion agree on the sign, and span 0.47 eV, or 33% of r²SCAN+rVV10's value."}, {"quantity": "barrier, from the bound precursor to the saddle", "eV": {"r²SCAN+rVV10": 0.68, "optB88-vdW": 0.62, "rev-vdW-DF2": 0.72}, "agreement": "The slab's 3 methods with dispersion span 0.10 eV, or 15% of r²SCAN+rVV10's value."}, {"quantity": "reaction energy with all the products on the surface, from the layer and the gas apart", "eV": {"r²SCAN+rVV10": -1.84, "optB88-vdW": -1.6, "rev-vdW-DF2": -1.38}, "agreement": "The slab's 3 methods with dispersion agree on the sign, and span 0.46 eV, or 25% of r²SCAN+rVV10's value."}], "notes": ["optB88-vdW's values are less sure, since the program warned of the products on the surface (unconfirmed state).", "In optB88-vdW the atoms' moments differ much from r²SCAN+rVV10's in the reaction's top, the products on the surface and the layer alone.", "rev-vdW-DF2's values are less sure, since the program warned of the products on the surface (unconfirmed state).", "In rev-vdW-DF2 the atoms' moments differ much from r²SCAN+rVV10's in the reaction's top, the products on the surface and the layer alone."], "states": [{"state": "the reaction's top", "energy_eV": -1.42, "lengths_Å": {"Mo104–N78": 2.93, "Mo104–Cl105": 2.41, "Cl105–Ru57": 3.57, "N78–Ru57": 2.06}, "height_of_its_Mo_above_the_undisturbed_layer's_highest_heavy_atom_Å": -0.5, "bonded_neighbours_Å": {"Ru57": "N78 2.06, 8 Ru at 2.58 to 2.81", "N78": "H85 1.02, C79 1.35, Ru57 2.06", "Mo104": "Cl109 2.24, Cl108 2.29, Cl106 2.38, Cl107 2.39, Cl105 2.41", "Cl105": "Mo104 2.41, Ru59 2.63"}, "bader_charges_e": {"Ru57": 0.28, "N78": -1.19, "Mo104": 1.87, "Cl105": -0.57}, "moments_muB": {"cell": 1.75, "Ru57": 0.04, "N78": 0.0, "Mo104": 1.63, "Cl105": 0.02}, "work_function_eV": 5.36, "dipole_e_Å": -0.24}, {"state": "the products on the surface", "energy_eV": -1.84, "lengths_Å": {"Mo104–N78": 2.07, "Mo104–Cl105": 4.38, "Cl105–Ru57": 3.5, "N78–Ru57": 2.38}, "height_of_its_Mo_above_the_undisturbed_layer's_highest_heavy_atom_Å": -0.5, "bonded_neighbours_Å": {"Ru57": "C79 2.15, N78 2.38, 8 Ru at 2.57 to 2.79", "N78": "H85 1.02, C79 1.42, Mo104 2.07, Ru57 2.38", "Mo104": "N78 2.07, Cl109 2.27, Cl108 2.28, Cl106 2.39, Cl107 2.41", "Cl105": "Ru51 2.38, Ru59 2.47, Ru58 2.59, Ru53 2.70"}, "bader_charges_e": {"Ru57": 0.2, "N78": -1.17, "Mo104": 1.89, "Cl105": -0.47}, "moments_muB": {"cell": 2.15, "Ru57": -0.05, "N78": 0.01, "Mo104": 1.62, "Cl105": 0.0}, "work_function_eV": 5.37, "dipole_e_Å": -0.25}], "positions_Å": {"the reaction's top": "Ru57 5.47 7.39 13.75; Ru59 8.09 7.38 13.74; N78 5.68 8.40 15.53; C79 4.82 9.44 15.48; H85 6.62 8.74 15.73; Mo104 6.50 7.29 18.12; Cl105 7.89 6.63 16.26; Cl106 5.66 5.07 18.32; Cl107 7.38 9.52 18.13; Cl108 4.38 8.05 18.48; Cl109 7.68 6.92 19.99"}, "notes_on_the_results": {"doubts": ["The program warned of the electronic state or energy of the reaction's top (changed order, unconfirmed state)."]}}], "note_on_the_rates": "They have each molecule wait as the bound ion, whose coverage isn't known. For the gas meeting an empty site, which is an upper limit, the fastest has a log10 rate of 1.8 per site per second at 250 °C in r²SCAN+rVV10.", "rates": {"celsius": [250, 400, 550], "gas_pressure_Pa": 10, "log10_collisions_with_a_site_per_second": [4.1, 4.1, 4.0], "the_whole_molecule": {"vibrations": "estimated", "entropy_of_adsorption_J_per_mol_K_at_400_C_and_1_bar": -172, "desorption": {"log10_prefactor_per_second_at_400_C": 16.8, "arrhenius_activation_energy_eV_at_400_C": {"r²SCAN+rVV10": 1.95, "rev-vdW-DF2": 1.52, "optB88-vdW": 1.7}, "log10_rate_constant_per_second": {"r²SCAN+rVV10": [-2.0, 2.2, 4.9], "rev-vdW-DF2": [2.2, 5.5, 7.5], "optB88-vdW": [0.4, 4.1, 6.4], "spread": [4.2, 3.3, 2.6]}}, "log10_share_of_sites_taken_if_it_did_not_react": {"r²SCAN+rVV10": [0.0, 0.0, -0.9], "rev-vdW-DF2": [0.0, -1.4, -3.5], "optB88-vdW": [0.0, -0.3, -2.4], "spread": [0.0, 1.4, 2.6]}}, "reactions": [{"equation": "MoCl₅ → MoCl₄* + Cl*", "note": "By r²SCAN+rVV10 at 250 °C its product mostly falls back, so its rate rests on the assumed further step, and would be higher if that is quicker.", "vibrations": "from the clean face and estimated", "over_its_transition_state_from_the_bound_molecule": {"log10_prefactor_per_second_at_400_C": 10.9, "log10_rate_constant_per_second": {"r²SCAN+rVV10": [2.1, 4.1, 5.4], "rev-vdW-DF2": [1.0, 3.2, 4.6], "optB88-vdW": [1.4, 3.5, 4.9], "spread": [1.1, 0.9, 0.8]}}, "log10_rate_per_site_per_second_if_it_were_the_only_reaction": {"r²SCAN+rVV10": [-4.3, -3.8, -4.3], "rev-vdW-DF2": [-4.6, -5.4, -7.1], "optB88-vdW": [-4.2, -4.0, -5.7], "spread": [0.4, 1.6, 2.8]}}, {"equation": "[C₆H₆N]* + MoCl₅ → Cl* + [C₆H₆N]MoCl₄*, where the inhibitor's group is in square brackets", "note": "By r²SCAN+rVV10 at 250 °C its product mostly falls back, so its rate rests on the assumed further step, and would be higher if that is quicker.", "vibrations": "estimated", "over_its_transition_state_from_the_bound_molecule": {"log10_prefactor_per_second_at_400_C": 10.9, "arrhenius_activation_energy_eV_at_400_C": {"r²SCAN+rVV10": 0.67, "rev-vdW-DF2": 0.72, "optB88-vdW": 0.62}, "log10_rate_constant_per_second": {"r²SCAN+rVV10": [4.5, 5.9, 6.8], "rev-vdW-DF2": [4.1, 5.6, 6.6], "optB88-vdW": [5.0, 6.3, 7.2], "spread": [0.9, 0.7, 0.6]}}, "log10_reverse_rate_constant_per_second": {"r²SCAN+rVV10": [8.8, 9.7, 10.3], "rev-vdW-DF2": [8.7, 9.6, 10.2], "optB88-vdW": [9.2, 10.0, 10.5], "spread": [0.5, 0.4, 0.3]}, "log10_rate_of_first_reaching_its_product_per_site_per_second": {"r²SCAN+rVV10": [4.0, 4.1, 4.0], "rev-vdW-DF2": [3.8, 3.8, 3.0], "optB88-vdW": [4.1, 4.1, 4.0], "spread": [0.3, 0.3, 1.0]}, "log10_rate_per_site_per_second_if_it_were_the_only_reaction": {"r²SCAN+rVV10": [-4.3, -3.8, -4.3], "rev-vdW-DF2": [-4.6, -5.4, -7.1], "optB88-vdW": [-4.2, -4.0, -5.7], "spread": [0.4, 1.6, 2.8]}}]}}, "on_the_layer_with_one_molecule_missing": {"the_layer_alone": {"room_above_the_roomiest_site_Å": 3.2, "moments_muB": {"cell": -0.08}, "work_function_eV": 3.55, "cell's_moment_by_method_muB": {"r²SCAN+rVV10": 0.1, "rev-vdW-DF2": 0.0, "optB88-vdW": 0.0}, "dipole_e_Å": 0.67}, "binding": {"value": {"quantity": "adsorption energy of the whole precursor, which is negative where it binds", "eV": {"r²SCAN+rVV10": -3.48, "optB88-vdW": -3.03, "rev-vdW-DF2": -2.82}, "agreement": "The slab's 3 methods with dispersion agree on the sign, and span 0.66 eV, or 19% of r²SCAN+rVV10's value."}, "held_by": "bonding of its Cl to the face's Ru and hydrogen bonding of its Cl to an inhibitor's H", "shortest_distances_Å": {"its Cl to an inhibitor's H": 2.44, "its Cl to the face's Ru": 2.44}, "height_of_its_Mo_above_the_undisturbed_layer's_highest_heavy_atom_Å": 1.9, "bader_charge_of_the_bound_molecule_e": -0.93, "notes": ["optB88-vdW's values are less sure, since the program warned of the bound precursor (unconfirmed state).", "In optB88-vdW the atoms' moments differ much from r²SCAN+rVV10's in the bound precursor and the layer alone.", "rev-vdW-DF2's values are less sure, since the program warned of the bound precursor (unconfirmed state).", "In rev-vdW-DF2 the atoms' moments differ much from r²SCAN+rVV10's in the bound precursor and the layer alone."]}, "reactions": [{"sort": "scission of its Mo–Cl bond", "equation": "MoCl₅ → MoCl₄* + Cl*", "outcome": "The learned potential found no barrier to the change of bonds, and DFT didn't test that.", "doubts": ["Some of these results are doubtful; see the notes after them."], "values": [{"quantity": "reaction energy with all the products on the surface, from the layer and the gas apart", "eV": {"r²SCAN+rVV10": -3.12, "optB88-vdW": -3.11, "rev-vdW-DF2": -2.8}, "agreement": "The slab's 3 methods with dispersion agree on the sign, and span 0.32 eV, or 10% of r²SCAN+rVV10's value."}], "notes": ["In optB88-vdW the atoms' moments differ much from r²SCAN+rVV10's in the products on the surface and the layer alone.", "In rev-vdW-DF2 the atoms' moments differ much from r²SCAN+rVV10's in the products on the surface and the layer alone."], "states": [{"state": "the products on the surface", "energy_eV": -3.12, "lengths_Å": {"Mo91–Cl92": 4.22, "Mo91–Ru59": 2.63, "Cl92–Ru53": 3.46}, "height_of_its_Mo_above_the_undisturbed_layer's_highest_heavy_atom_Å": 0.0, "bonded_neighbours_Å": {"Ru53": "10 Ru at 2.54 to 2.69", "Ru59": "Cl93 2.47, 8 Ru at 2.54 to 2.81, Mo91 2.63", "Mo91": "Cl96 2.33, Cl95 2.34, Cl93 2.36, Cl94 2.53, Ru61 2.41, Ru59 2.63", "Cl92": "Ru58 2.33, Ru60 2.45"}, "bader_charges_e": {"Ru53": 0.06, "Ru59": 0.01, "Mo91": 1.44, "Cl92": -0.48}, "moments_muB": {"cell": 0.38, "Ru53": -0.1, "Ru59": -0.23, "Mo91": 0.91, "Cl92": -0.01}, "work_function_eV": 4.81, "dipole_e_Å": 0.04}], "positions_Å": {"the products on the surface": "Ru53 -1.31 5.34 12.99; Ru58 -2.68 3.19 13.66; Ru59 -2.64 7.30 13.90; Ru60 -0.08 3.22 13.73; Ru61 -0.04 7.53 13.75; Ru63 2.64 7.46 13.74; Mo91 -0.99 7.37 15.95; Cl92 -1.54 3.19 15.69; Cl93 -3.15 6.45 16.17; Cl94 1.22 8.57 15.65; Cl95 -1.24 8.75 17.83; Cl96 -0.06 5.62 17.17"}, "notes_on_the_results": {"doubts": ["The search moved inhibitors by up to 2.6 Å across the face, and the energies include that. No barrier to those moves was calculated, so the layer may block more than this shows.", "The program warned of the electronic state or energy of the products on the surface (changed order, unconfirmed state)."]}}], "not_searched": ["No further reaction was searched, since in the learned potential the precursor reacts freely with the face itself."], "note_on_the_rates": "The bound precursor hardly leaves at these temperatures, so its metal is taken up however slowly it then reacts.", "rates": {"celsius": [250, 400, 550], "gas_pressure_Pa": 10, "log10_collisions_with_a_site_per_second": [4.1, 4.1, 4.0], "the_whole_molecule": {"vibrations": "estimated", "entropy_of_adsorption_J_per_mol_K_at_400_C_and_1_bar": -209, "desorption": {"log10_prefactor_per_second_at_400_C": 18.8, "arrhenius_activation_energy_eV_at_400_C": {"r²SCAN+rVV10": 3.34, "rev-vdW-DF2": 2.68, "optB88-vdW": 2.89}, "log10_rate_constant_per_second": {"r²SCAN+rVV10": [-13.4, -6.2, -1.7], "rev-vdW-DF2": [-7.1, -1.3, 2.3], "optB88-vdW": [-9.1, -2.8, 1.1], "spread": [6.3, 4.9, 4.0]}}, "log10_share_of_sites_taken_if_it_did_not_react": {"r²SCAN+rVV10": [0.0, 0.0, 0.0], "rev-vdW-DF2": [0.0, 0.0, 0.0], "optB88-vdW": [0.0, 0.0, 0.0], "spread": [0.0, 0.0, 0.0]}}, "reactions": [{"equation": "MoCl₅ → MoCl₄* + Cl*", "note": "No barrier was found on the path to its product. By r²SCAN+rVV10 at 250 °C its product mostly falls back, so its rate rests on the assumed further step, and would be higher if that is quicker, as when its parts move apart on the metal or one of them desorbs.", "vibrations": "from the clean face and estimated", "log10_rate_of_first_reaching_its_product_per_site_per_second": {"r²SCAN+rVV10": [4.1, 4.1, 4.0], "rev-vdW-DF2": [4.1, 4.1, 4.0], "optB88-vdW": [4.1, 4.1, 4.0], "spread": [0.0, 0.0, 0.0]}, "log10_rate_per_site_per_second": {"r²SCAN+rVV10": [-3.4, -2.6, -2.2], "rev-vdW-DF2": [-0.2, -0.1, -0.1], "optB88-vdW": [0.8, 0.6, 0.5], "spread": [4.2, 3.2, 2.7]}}]}}, "notes_on_the_results": {"doubts": ["In r²SCAN+rVV10 this slab is slightly lower with weak magnetic moments, which are probably an artefact of the functional."]}, "run_times": ["annealing of the layer with the learned potential PET-MAD and D3(BJ), 2 runs (90 to 103 atoms): 219 to 256 s each on 16 vCPUs (AMD EPYC, Intel Xeon).", "search for the precursor's poses on the layer with the learned potential PET-MAD and D3(BJ), 2 runs (96 to 109 atoms): 329 to 405 s each on 16 vCPUs (Intel Xeon).", "search for the precursor's reaction in the layer with the learned potential PET-MAD and D3(BJ), 3 runs (96 to 109 atoms): 1,997 to 2,412 s each on 16 vCPUs (AMD EPYC).", "r²SCAN+rVV10 relaxation of a molecule in the DFT code, with the learned potential PET-MAD choosing the steps (6 atoms): 102 s on 8 vCPUs (AMD EPYC).", "r²SCAN+rVV10 single point of a molecule in the DFT code, with a search for lower electronic states (6 atoms): 49 s on 8 vCPUs (AMD EPYC).", "r²SCAN+rVV10 relaxation, with the learned potential PET-MAD choosing the steps, 11 runs (96 to 109 atoms): 454 to 1,379 s each on 32 vCPUs (AMD EPYC, Intel Xeon).", "anneals by molecular dynamics, and relaxations with a learned potential, and not DFT, 6 runs (96 to 109 atoms): 70 to 138 s each on one shared H100.", "r²SCAN+rVV10 single point, with a search for lower electronic states, 9 runs (90 to 109 atoms): 737 to 2,278 s each on 32 vCPUs (AMD EPYC, Intel Xeon).", "r²SCAN+rVV10 search for a saddle in the DFT code, with the learned potential PET-MAD choosing the steps, 2 runs (109 atoms): 905 to 1,502 s each on 32 vCPUs (Intel Xeon).", "rev-vdW-DF2 single point, with a search for lower electronic states, 9 runs (90 to 109 atoms): 270 to 1,607 s each on 32 vCPUs (AMD EPYC, Intel Xeon).", "optB88-vdW single point, with a search for lower electronic states, 9 runs (90 to 109 atoms): 228 to 576 s each on 32 vCPUs (AMD EPYC, Intel Xeon).", "rev-vdW-DF2 single point of a molecule in the DFT code, with a search for lower electronic states (6 atoms): 35 s on 8 vCPUs (AMD EPYC).", "optB88-vdW single point of a molecule in the DFT code, with a search for lower electronic states (6 atoms): 52 s on 8 vCPUs (AMD EPYC).", "r²SCAN+rVV10 relaxation, with the learned potential PET-MAD choosing the steps (90 atoms): 791 s on 16 vCPUs (Intel Xeon)."]}